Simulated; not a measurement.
{"formula": "PtSeO3", "space_group": "C2/m", "property": "electric field gradients and quadrupole couplings", "method": {"name": "r²SCAN+rVV10", "program": "dft", "known_error": "In our tests on 74 crystals, 83 quadrupole couplings of various elements lay typically 10% from the measured ones, and within 25% four times in five, though small ones can be far off."}, "notes": ["The gradients are for atoms at rest. Vzz is the tensor's principal value of largest size. A coupling is the size of eQVzz/h, for the isotope's tabulated quadrupole moment Q (Stone, IAEA, INDC(NDS)-0833, 2021). A site's number counts its element's sites in the structure's order.", "Spin–orbit coupling is left out, which can move the gradients at and beside Pt. In our tests it moved some heavy elements' by next to nothing, and Bi's in Bi₂Se₃ by over half.", "The remaining notes are on the crystal's structure and ground state.", "With spin–orbit coupling a gap in r²SCAN+rVV10 is usually too narrow, so it needn't be nearer the real one than the gap without."], "caution": "The crystal's structure or ground state is in some doubt; see the notes after the results.", "structure": {"cell": {"a": 6.775, "b": 6.977, "c": 6.96, "beta": 117.62}, "sites": [["Pt", "4e", 0.25, 0.25, 0], ["Se", "4i", 0.1756, 0, 0.3633], ["O", "4i", 0.1055, 0, 0.8616], ["O", "8j", 0.2234, 0.3054, 0.7057]], "relaxed_in": "r²SCAN+rVV10", "starting_structure": "a calculated one from the Alexandria database"}, "values": {"sites": {"Pt": {"Vzz_1e21_V_per_m2": null}, "Se": {"Vzz_1e21_V_per_m2": -36.2, "asymmetry": 0.14}, "O1": {"Vzz_1e21_V_per_m2": -17.4, "asymmetry": 0.5, "Vzz_axis": "at 87° to its shortest bond (to Se)", "isotope": "17O", "quadrupole_coupling_size_MHz": 10.8, "highest_NQR_line_MHz": 3.1}, "O2": {"Vzz_1e21_V_per_m2": 13.9, "asymmetry": 0.46, "Vzz_axis": "at 13° to its shortest bond (to Se)", "isotope": "17O", "quadrupole_coupling_size_MHz": 8.61, "highest_NQR_line_MHz": 2.49}}}, "ground_state": {"method": "r²SCAN+rVV10", "program": "dft", "energy_above_hull_meV_per_atom": 95, "magnetic_order": "none"}, "notes_on_the_results": {"notes": ["In 10²¹ V/m², Vzz comes out as −23.6 (asymmetry 0.36) at Pt. That isn't given as a value, since it's what is left of large parts that cancel, on which our codes have disagreed.", "By Löwdin's projections, O1's p orbital along the axis of Vzz holds 1.91 electrons, and the two across it 1.50 each on average; O2's p orbital along the axis of Vzz holds 1.39 electrons, and the two across it 1.76 each on average. These counts move charge from anions to cations, so they compare only between sites with like neighbours, and to about 0.03 electron. In our tests such counts followed large changes of a gradient, but not always those of about 10%.", "The remaining notes are on the crystal's structure and ground state.", "Another structure of this formula, one built by analogy with a form of PdSeO₃, in space group P2_1/m, lies 16 meV per atom below the crystal.", "In our tests on compounds of Rh, Ir, Pd, Pt or Au with oxygen or a halogen, so narrow a gap in r²SCAN+rVV10 was typically 45 to 65% narrower than HSE06's, which may itself be too wide."]}, "run_times": {"this_property": ["r²SCAN+rVV10 single point with electric field gradients (10 atoms, 256 k-points): 15 s on 4 vCPUs (AMD EPYC).", "r²SCAN+rVV10 single point (10 atoms, 256 k-points): 22 s on 4 vCPUs (AMD EPYC).", "Together these used 2.5 vCPU-minutes."]}}